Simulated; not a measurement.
{"formula": "K3Ce3US8", "space_group": "R-3m", "property": "electric field gradients and quadrupole couplings", "method": {"name": "r²SCAN+rVV10", "program": "dft", "known_error": "In our tests on 74 crystals, none a known magnet or with a U, 83 quadrupole couplings lay typically 10% from the measured ones, but small ones can be far off, and in four salts with nearly degenerate d orbitals Fe's Mössbauer splittings were mostly 1.6 to 3 times too large."}, "notes": ["The gradients are for atoms at rest. Vzz is the tensor's principal value of largest size. A coupling is the size of eQVzz/h, for the isotope's tabulated quadrupole moment Q (Stone, IAEA, INDC(NDS)-0833, 2021). A site's number counts its element's sites in the structure's order.", "Spin–orbit coupling is left out, which can move the gradients at and beside Ce and U. In our tests it moved some heavy elements' by next to nothing, and Bi's in Bi₂Se₃ by over half.", "The remaining notes are on the crystal's structure and ground state.", "r²SCAN leaves the 4f electron of trivalent Ce at the Fermi level, which can make an insulator a metal. A partly filled 4f shell has several states in r²SCAN, and a calculation can end in one that is up to 0.1 eV per atom above the lowest.", "A partly filled 5f shell has several states in r²SCAN, and a calculation can end in one that is up to 0.1 eV per atom above the lowest, with another gap and another ranking of the magnetic orders.", "The ground state's moments on uranium are the spins alone, without the orbital moments that spin–orbit coupling brings. The real moments on uranium, and their order, may be quite different, or they may vanish.", "r²SCAN puts the filled 5f levels of uranium too high and the empty ones too low, so the real gap may be much wider than r²SCAN's.", "r²SCAN+rVV10 can choose the wrong magnetic order, or give one to a crystal that really has none."], "caution": "The crystal's structure or ground state is in some doubt; see the notes after the results.", "structure": {"cell": {"a": 8.364, "c": 21.903}, "sites": [["K", "9d", 0.5, 0, 0.5], ["Ce", "9e", 0.5, 0, 0], ["U", "3a", 0, 0, 0], ["S", "6c", 0, 0, 0.2635], ["S", "18h", 0.1594, 0.8406, 0.0667]], "relaxed_in": "r²SCAN+rVV10", "starting_structure": "a calculated one from the Alexandria database"}, "values": {"sites": {"K": {"Vzz_1e21_V_per_m2": -1.36, "asymmetry": 0.03, "Vzz_axis": "along c", "isotope": "39K", "quadrupole_coupling_size_MHz": 1.99, "highest_NQR_line_MHz": 0.994}, "Ce": {"Vzz_1e21_V_per_m2": null}, "U": {"Vzz_1e21_V_per_m2": null}, "S1": {"Vzz_1e21_V_per_m2": 0.71, "asymmetry": 0.09, "isotope": "33S", "quadrupole_coupling_size_MHz": 1.19, "highest_NQR_line_MHz": 0.596}, "S2": {"Vzz_1e21_V_per_m2": 0.45, "asymmetry": 0.66, "isotope": "33S", "quadrupole_coupling_size_MHz": 0.749, "highest_NQR_line_MHz": 0.401}}}, "ground_state": {"method": "r²SCAN+rVV10", "program": "dft", "energy_above_hull_meV_per_atom": 31, "magnetic_order": "ferromagnetic", "kind_of_order_is_decided_in_this_method": false}, "notes_on_the_results": {"notes": ["In 10²¹ V/m², Vzz comes out as +6.55 (asymmetry 0.13) at Ce and +11.4 (asymmetry 0.24) at U. That isn't given as a value, since the f shell may be partly filled, and this calculation can't be relied on for which of its orbitals are filled.", "Among the atoms of K, Vzz lies along 3 different directions.", "The gradients are those of the magnetic state, whose order, uneven filling of the orbitals or slight distortion can give a site a gradient or an asymmetry that the structure's symmetry forbids. Where it makes a site's atoms differ, the largest is given. Vzz runs from +0.37 to +0.45 at S2. An NQR line leaves out the hyperfine field of that order, which would split it.", "The remaining notes are on the crystal's structure and ground state.", "The magnetic order is undecided, since the lowest states are too close to rank with confidence."]}, "run_times": {"this_property": ["r²SCAN+rVV10 single point with electric field gradients (15 atoms, 96 k-points, spin-polarised): 26 min on 16 vCPUs (Intel Xeon)."]}}